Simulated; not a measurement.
{"film": "Mo", "face": "Mo(110)", "precursor": "Mo(CH2CHCH2)Cp(CO)2", "co_reactants": ["HI", "H2"], "abbreviations": {"CpH": "cyclopentadiene, C5H6", "Cp": "cyclopentadienyl, C5H5"}, "about": "A calculated cycle of thermal atomic layer deposition (ALD), in growth on one face of the film itself, so it says nothing of nucleation on another material. Its values are calculated, and use a measurement only where they say so. The precursor and the process may never have been tried, and volatility wasn't calculated. * marks an adsorbed species, (g) a gas and (s) a solid. Formulas show which atoms are joined, and no multiple bonds.", "caveat": "In rev-vdW-DF2's tests of this slab with Cl, CO and an adatom, a finer k-mesh than the energies' moved an energy of adsorption by up to 0.03 eV (1.5%), a wider cell (where the site was the same) by 0.02 eV (0.8%), and more held layers by 0.02 eV (0.9%), where the percentages are of those energies' mean size. ", "series": ["Thermal ALD on Mo(110) with HI and then H2, in which the metal's precursor changes", "Thermal ALD on Mo(110) from Mo(CH2CHCH2)Cp(CO)2, in which the co-reactant changes", "Thermal ALD from Mo(CH2CHCH2)Cp(CO)2 and HI and then H2, in which the film or its face changes"], "conditions": "Mo(CH2CHCH2)Cp(CO)2 at 10 Pa for 2 s, then HI at 100 Pa for 10 s, then H2 at 100 Pa for 10 s, each followed by 5 s in vacuum.", "method": {"slab": "The slab was cut from the crystal at rev-vdW-DF2's lattice (a = 3.149 Å), and is 6.7 Å thick, with its lowest 50% of atoms held.", "dft": "Plane-wave PAW DFT in our DFT code. Each adsorbed fragment and each step was calculated alone on a slab about 11 to 14 Å wide. Learned potentials proposed poses and paths, and rev-vdW-DF2 gave the structures and the adsorbates' harmonic vibrations. r²SCAN+rVV10, optB88-vdW and RPBE are single points on those. optB88-vdW is close kin to rev-vdW-DF2, so their agreement shows little. RPBE has no dispersion, and can leave a molecule unbound on those structures, which acts as a false barrier to its landing, so its kinetics means little for bulky precursors.", "network": "The steps were listed by rule: the loss of each ligand, the scissions of small fragments, chosen transfers of H and of ligands, and the ways to volatile products. A step outside that list may be faster. A metal complex or silane that any of our cycles doses is taken only in the pose in which it lands, even where a step makes it on the face. Some have a form that is lower by 0.2 to about 2 eV, so such a step can be far too slow. A larger ligand breaks down only by the one or two routes that a rough search with the learned potential PET-MAD found easiest, and takes H in one order. That choice matters: for one Ru precursor, adding other cycles' carbon fragments cut the growth 7 to 600 times, and the precursor's own deposition thousands of times.", "rates": "Harmonic transition-state theory, on the adsorbates' own modes less a saddle's lowest, with those under 50 cm⁻¹ raised to that, and ideal gases with their full entropy. There's no tunnelling, and equivalent paths count once. Diffusion and a molecule's landing in its adsorbed state are assumed to have no barrier. An atom joins or leaves a solid, with no barrier, as a bare adatom. On a flat face a lone one usually lies well above the solid, so the last ligand may leave more easily at a real step or island. A metal atom can also do so with one of the face's O, as at a kink, and in a further run with one halogen. Either can give etching, which may or may not be real. Where DFT's layers of a compound film's own elements, or of Al or Zn, gather into islands, atoms also pass straight between those and the solids, which can speed etching as well as growth, though a step's values are a lone adatom's. Other atoms first have to leave theirs.", "simulation": "Our own mean-field rate equations, with 15 sites a nm² and nothing fitted to measurements, ran from the clean face for up to 100 cycles. Residues can go on building up for thousands, so even a growth that isn't marked as still changing may later fall, or stop. By-products never return, one with a metal, Si or B but no C or H leaves no faster than its vapour pressure in that functional allows (where it isn't also a reactant, and the calculated solids and 100 Pa of O2 can make it up; RPBE's is often many powers of ten above the others', and can give false etching), and the face keeps its structure. In a cycle, residues stay on top and block the face, and a solid that their chemical potentials favour is only noted. The precursor was also run by itself, on the steps that all its cycles on this face share, and once more with its metal's carbides, nitrides, oxides and phosphides free to grow and one atomic layer of the film within reach. Any carbon of its own can also become graphite, with no barrier, in a third such run, and in no other. In those three its own O, and its N except on a nitride, are crowded as its other fragments are. No other solid has a surface of its own, so the model can miss the growth of an oxide that ends a real window. The cycles ended sooner only where they repeated exactly, or were very slow to integrate. Any others are marked as still changing if their deposit varied by over 5% plus 0.005 atoms a nm² in the last 30, unless they swing. A swing's mean can depend on the time steps. Bare foreign adatoms that are under 1e-20 a site name no solid, unless the face also holds islands of them, or bare carbon chains. A gas whose solids weren't calculated is assumed to have another halide's vapour pressure: MoOI4 takes MoOBr4's. In rev-vdW-DF2 at 300 °C, 37 pairs of one metal's like chlorides, bromides and iodides, of which at least one was under 100 Pa, differed by a mean 0.8 powers of ten (6% of the free energy of vaporisation), and Mo's and Rh's fluorides by up to 4.", "crowding": "A fragment's binding weakens as in DFT's layers of it, or of one with the same two or more atoms other than H, and steeply beyond the densest, which a small cell can make too sharp for a large ligand. Any other, and NH3, is raised by the layer's spreading pressure times its van der Waals footprint, and if it's volatile by at most its binding. Any attraction in DFT's layers is left out, unless single atoms gather into islands. A gas with a calculated vapour pressure counts as volatile above 1e-4 Pa, a sharp switch that can itself start or stop the growth. Only this cycle's own layers lend their curves, so another cycle on this face may crowd the same fragment differently. A molecule that may lie on top of the layer takes almost no room, so one that evaporates slowly can pile up past a layer. A metal complex's saddle is raised as its reactants are, and any other by the mean of its two sides. There are no hydrogen bonds between unlike species, so NH3 and H2O are hindered too much. In 5678 of our rev-vdW-DF2 calculations of a fragment or a saddle in a layer of another, made after this rule was chosen, the mean rise was 0.52 eV, and 0.80 eV by this rule, whose mean error was 0.50 eV (77% of the rises' mean size). 40% of those layers were of O, CO, Cl or F, and 75% on pure metals. A full layer can jam, since a step's products need their whole size in it, which can give a false lack of growth. Growth can be very sensitive to those sizes: making one residue 7% smaller cut one cycle's a hundredfold, and giving fragments that differ only in H their own sizes, in place of one, moved some onsets by over 200 K, in several functionals alike. The model also assumes that H crowds only H, that bare metal atoms crowd only each other, that a co-reactant's own O, N, halogen, Si, B, Al or Zn species crowd only each other (but for O beside a halide or oxide precursor), and that all the rest crowd each other. In DFT's layers those groups do crowd each other. The assumption stands in for a real layer's defects and for reactions on top of it, so the groups' amounts can add up to more than a real face holds. One further run has a single group. Where a layer was calculated in two cells, and its lone fragment binds more strongly in the wider one than in the narrower, that gain is left out, as is any smaller repulsion."}, "checks_against_measurements": ["This model missed our pass mark against published processes (70% of each outcome right, and temperatures within 50 K, better than guessing their median and 75% in order). So did an earlier version, whose cases guided its changes. It ran at its own doses, on flat faces, and is fitted to no case, but wasn't built blind to any. Growth counted, self-limited or not, at any temperature that the paper tried, unless one foreign solid stayed favoured. The figures are rev-vdW-DF2's. Its new cases are too few for a pass. Of 6 processes that grew the metal, it grew it in 3, but all of those are just old cases with one more dose. In 6 that grew an oxide or a nitride, it grew no metal, but nothing else either. For 7 precursors, its temperatures of decomposition were a mean 219 K from the published ones (42% of the absolute temperature; +162 K with its sign), or 120 K (23%; +40 K) if their carbon can become graphite, against 85 K for guessing their median. Many of the published ones are only upper bounds, and one is disputed. On the old cases, which are no test of the changes, it grew the metal in 19 of the 24 that did (RPBE in 4, and rev-vdW-DF2 in 2 if every adsorbate crowds every other), and wrongly in 3 of the 11 that didn't. It was off by 78 K (16%; +58 K) in 18 lowest reported temperatures of growth, against 47 K for guessing, and by 267 K (50%; +255 K) in 8 of decomposition, or 126 K (24%; +37 K) with graphite, against 86 K. Temperatures outside 50 to 650 °C count as those ends, and without graphite 9 of the 15 precursors didn't decompose below 650 °C. Most of the processes that grew the metal burn the ligands of Ru, Rh or Ir, and none confirms the model's growth from a chloride, or of a silicide or an aluminide.", "Against the tabulated enthalpies of 26 whole reactions of 12 precursors (halides, carbonyls and RuO₄), for each molecule of precursor, the mean absolute error was 1.57 eV (47% of the mean size) in rev-vdW-DF2, 1.59 (47%) in r²SCAN+rVV10, 1.94 (57%) in optB88-vdW and 1.76 (52%) in RPBE. Every one was too far uphill in every method, so the methods' spread doesn't show this error. VASP repeated three of them in all but RPBE, and was a further 0.05 to 0.36 eV uphill (2% to 13% of the error). In rev-vdW-DF2, 93 differences between them of over 0.3 eV (5.1 on average) were 15% off, and 95% had the right sign. So rev-vdW-DF2 missed our pass mark (0.5 eV and 15%). For 3 that burn two precursors' ligands, the mean absolute error was 5.53 eV (8.9% of the mean size) in rev-vdW-DF2, 4.46 (7.1%) in r²SCAN+rVV10, 5.67 (9.1%) in optB88-vdW and 4.88 (7.8%) in RPBE. So rev-vdW-DF2 missed our pass mark (the same).", "Against 15 barriers of small molecules on Ru, Rh, Ir and NiAl, derived from measurements (three are those of functionals that match molecular beams, one of them RPBE), the mean absolute error was 0.41 eV (46% of the mean size) in rev-vdW-DF2, 0.50 (55%) in r²SCAN+rVV10, 0.35 (39%) in optB88-vdW and 0.16 (18%) in RPBE. On average rev-vdW-DF2 put the 7 from the gas 0.56 eV (77%) too low, the 5 splittings on the surface 0.29 eV (31%) too low and the 3 recombinations 0.28 eV (22%) too high. In rev-vdW-DF2, 29 differences between them of over 0.2 eV (0.87 on average) were 58% off, and 86% had the right sign. So rev-vdW-DF2 missed our pass mark (0.2 eV and 25%, with differences under 50% off and 85% right in sign). RPBE met it. Trends between faces are barely tested. No measured case had a halogen, a precursor or a large ligand, or was on Mo or a silicide.", "Against 9 binding energies of H, O and small molecules on Ru, Rh and Ir, derived from measurements, the mean absolute error was 0.33 eV (29% of the mean size) in rev-vdW-DF2, 0.49 (43%) in r²SCAN+rVV10, 0.33 (29%) in optB88-vdW and 0.29 (25%) in RPBE. In rev-vdW-DF2, all of them were too strong. RPBE's error is mostly that of NH₃ and two alkanes, which it binds too weakly or not at all. In rev-vdW-DF2, 7 differences between them of over 0.2 eV (0.61 on average) were 25% off, and 100% had the right sign. So rev-vdW-DF2 missed our pass mark (0.2 eV and 25%, with differences under 50% off and 85% right in sign). Trends between faces are barely tested. No measured case had a halogen, a precursor or a large ligand, or was on Mo or a compound."], "this_network": {"fragments": 93, "steps": {"with a saddle": 131, "with no saddle on their lowest proposed path": 1, "with an estimated top": 5, "dropped, since a fragment of theirs falls apart by itself": 4}, "layers": 14}, "how_steps_are_given": "Each functional's list is the reaction energy and the barrier (electronic, in eV), and log10 of the rate constant per second at 200, 300 and 400 °C. All are for the bare face, and count from reactants that lie apart, so crowding changes them. A rate is the constant times each reactant's coverage, and a landing's is for one site at its dose's pressure. The bonds and the prefactor are rev-vdW-DF2's, and the prefactor goes with the electronic barrier at 300 °C. The lists of fastest steps rank only scissions, chosen transfers and desorption, and not additions or most other reverse steps, which may be faster.", "cycle": {"simulation": "rev-vdW-DF2's at 400 °C", "outcome": "no growth of Mo, with solid MoC favoured", "route": "A closed route for one unit of film, which doesn't run at any useful rate. It's pieced together from the commonest steps in any of that simulation's cycles, with a preference for taking up a co-reactant and for ordinary by-products. On balance this route takes up no HI.", "net": {"reaction": "Mo(CH2CHCH2)Cp(CO)2(g) + 3 H2(g) → Mo(s) + 4 C2H4(g) + 2 CO(g)", "electronic energy, and free energy at 200, 300 and 400 °C with each gas at 1 bar, in eV": {"rev-vdW-DF2": [2.43, 0.68, 0.26, -0.13], "r²SCAN+rVV10": [2.5, 0.75, 0.34, -0.06], "optB88-vdW": [2.31, 0.56, 0.14, -0.25], "RPBE": [1.42, -0.33, -0.74, -1.14]}, "agreement": "The functionals disagree on the sign at 300 °C, where they differ by up to 1.08 eV, or 292% of its mean size.", "by_other_methods": {"about": "Enthalpy at 298 K, partly from measurement. The gases and the solid's free atoms are in each method, in Gaussians, with rev-vdW-DF2's vibrations. The atoms condense by their elements' measured enthalpies of sublimation (CRC Handbook, 2000), and a compound forms from its elements in rev-vdW-DF2. It has no spin–orbit coupling, whose lowering of a heavy atom would put deposition further downhill. No rate or simulation uses it. Against the tabulated enthalpies of 12 reductions of gaseous halides and oxides by H₂, the mean absolute error was 0.46 eV (20% of the mean size) in ωB97M-V, 0.55 (23%) in ωB97M(2) and 0.35 (15%) in CCSD(T). So ωB97M-V missed our pass mark (0.5 eV and 15%). On the 26 reactions by which the slabs' methods were checked, the mean absolute error was 0.72 eV (21% of the mean size) in ωB97M-V, 0.85 (25%) in ωB97M(2) and 0.32 (9.4%) in CCSD(T). On the 3 that burn ligands, the mean absolute error was 1.68 eV (2.7% of the mean size) in ωB97M-V, 1.68 (2.7%) in ωB97M(2) and 0.32 (2.1%) in CCSD(T) (on the 1 that gave a value). No scored case had Rh or Ir.", "enthalpy_at_25_°C_eV": {"CCSD(T)": 1.22, "ωB97M-V": 0.84, "ωB97M(2)": 1.7}}}, "doses": [{"dose": "Mo(CH2CHCH2)Cp(CO)2", "sum": "Mo(CH2CHCH2)Cp(CO)2(g) → MoCp(CO)2* + 5/2 H2(g) + 3/2 C2*", "steps": [{"step": "Mo(CH2CHCH2)Cp(CO)2(g) → Mo(CH2CHCH2)Cp(CO)2*", "rev-vdW-DF2": [-5.17, 0.0, 3.7, 3.7, 3.6], "r²SCAN+rVV10": [-5.74, 0.0, 3.7, 3.7, 3.6], "optB88-vdW": [-4.85, 0.0, 3.7, 3.7, 3.6], "RPBE": [-2.33, 0.0, 3.7, 3.7, 3.6]}, {"step": "Mo(CH2CHCH2)Cp(CO)2* → Mo(CH2CHCH)Cp(CO)2* + H*", "rev-vdW-DF2": [-1.14, 0.46, 9.8, 10.5, 11.0], "r²SCAN+rVV10": [-1.17, 0.46, 9.8, 10.5, 10.9], "optB88-vdW": [-1.14, 0.51, 9.3, 10.1, 10.6], "RPBE": [-1.17, 0.54, 9.0, 9.8, 10.4], "bonds_at_the_saddle": "C–H 1.59 Å", "log10_prefactor": 14.5}, {"step": "Mo(CH2CHCH)Cp(CO)2* → MoCp(CO)2* + CH2CHCH*", "rev-vdW-DF2": [-0.57, 0.45, 8.9, 9.7, 10.3], "r²SCAN+rVV10": [-0.7, 0.42, 9.2, 10.0, 10.5], "optB88-vdW": [-0.56, 0.45, 8.9, 9.7, 10.3], "RPBE": [-0.66, 0.44, 8.9, 9.7, 10.3], "bonds_at_the_saddle": "Mo–C 3.54 Å", "log10_prefactor": 13.6}, {"step": "CH2CHCH* → CHCHCH* + H*", "rev-vdW-DF2": [-0.43, 0.39, 10.3, 10.8, 11.2], "r²SCAN+rVV10": [-0.51, 0.4, 10.2, 10.7, 11.1], "optB88-vdW": [-0.37, 0.41, 10.0, 10.6, 11.0], "RPBE": [-0.35, 0.4, 10.1, 10.7, 11.1], "bonds_at_the_saddle": "C–H 1.53 Å", "log10_prefactor": 14.2}, {"step": "CHCHCH* → C2H2* + CH*", "rev-vdW-DF2": [-1.16, 0.17, 11.2, 11.5, 11.7], "r²SCAN+rVV10": [-1.32, 0.15, 11.5, 11.8, 11.9], "optB88-vdW": [-1.18, 0.18, 11.1, 11.5, 11.7], "RPBE": [-1.22, 0.16, 11.4, 11.6, 11.9], "bonds_at_the_saddle": "C–C 1.84 Å", "log10_prefactor": 13.1}, {"step": "C2H2* → CHC* + H*", "rev-vdW-DF2": [-0.03, 1.07, 3.5, 5.3, 6.5], "r²SCAN+rVV10": [-0.08, 1.12, 3.0, 4.8, 6.1], "optB88-vdW": [-0.01, 1.1, 3.2, 5.0, 6.3], "RPBE": [0.01, 1.12, 3.0, 4.9, 6.2], "bonds_at_the_saddle": "C–H 1.69 Å", "log10_prefactor": 14.7}, {"step": "CHC* → C2* + H*", "rev-vdW-DF2": [-0.15, 1.0, 3.8, 5.5, 6.6], "r²SCAN+rVV10": [-0.21, 1.02, 3.6, 5.3, 6.5], "optB88-vdW": [-0.14, 1.05, 3.3, 5.1, 6.3], "RPBE": [-0.1, 1.05, 3.3, 5.0, 6.3], "bonds_at_the_saddle": "C–H 1.39 Å", "log10_prefactor": 14.3}, {"step": "CH* → C* + H*", "rev-vdW-DF2": [-0.01, 1.11, 2.3, 4.2, 5.5], "r²SCAN+rVV10": [-0.03, 1.18, 1.5, 3.5, 4.9], "optB88-vdW": [0.04, 1.17, 1.6, 3.6, 5.0], "RPBE": [0.16, 1.24, 0.9, 3.0, 4.5], "bonds_at_the_saddle": "C–H 1.53 Å", "log10_prefactor": 13.9}, {"step": "2 C* → C2*", "times": "1/2", "rev-vdW-DF2": [-0.13, 1.65, -4.3, -1.3, 0.9], "r²SCAN+rVV10": [-0.1, 1.72, -5.0, -1.9, 0.4], "optB88-vdW": [-0.21, 1.57, -3.5, -0.6, 1.4], "RPBE": [-0.35, 1.39, -1.5, 1.1, 2.8], "bonds_at_the_saddle": "C–C 2.06 Å", "log10_prefactor": 13.2}, {"step": "2 H* → H2*, with no saddle by assumption", "times": "5/2", "note": "Many starts of H2* fell apart as they relaxed on the learned potential PET-MAD, so the simulation lets it split and rejoin with no saddle, beside any path that has one. DFT didn't test that.", "reaction_energy_eV": {"rev-vdW-DF2": 1.01, "r²SCAN+rVV10": 1.13, "optB88-vdW": 0.99, "RPBE": 0.95}}, {"step": "H2* → H2(g)", "times": "5/2", "rev-vdW-DF2": [0.4, 0.4, 10.5, 11.1, 11.6], "r²SCAN+rVV10": [0.49, 0.49, 9.5, 10.3, 10.9], "optB88-vdW": [0.35, 0.35, 11.0, 11.6, 11.9], "RPBE": [0.21, 0.21, 12.6, 12.8, 13.0], "log10_prefactor": 14.7}]}, {"dose": "H2", "sum": "MoCp(CO)2* + 11/2 H2(g) + 3/2 C2* → Mo(s) + 4 C2H4(g) + 2 CO(g)", "steps": [{"step": "MoCp(CO)2* → Mo(CO)2* + (Cp)*", "note": "Its top is the highest of several saddles.", "rev-vdW-DF2": [0.6, 1.7, -4.0, -1.1, 1.0], "r²SCAN+rVV10": [0.62, 1.82, -5.3, -2.1, 0.1], "optB88-vdW": [0.7, 1.77, -4.7, -1.7, 0.5], "RPBE": [0.88, 2.12, -8.5, -4.8, -2.2], "bonds_at_the_saddle": "Mo–C 2.86 Å", "log10_prefactor": 13.9}, {"step": "(Cp)* → CHCHCHCHCH*", "rev-vdW-DF2": [-0.53, 0.63, 6.7, 7.8, 8.6], "r²SCAN+rVV10": [-0.61, 0.65, 6.6, 7.7, 8.5], "optB88-vdW": [-0.52, 0.66, 6.4, 7.6, 8.4], "RPBE": [-0.46, 0.69, 6.2, 7.4, 8.2], "bonds_at_the_saddle": "C–C 2.00 Å", "log10_prefactor": 13.4}, {"step": "CHCHCHCHCH* → CHCHCCHCH* + H*", "rev-vdW-DF2": [-0.44, 0.43, 10.5, 11.0, 11.4], "r²SCAN+rVV10": [-0.53, 0.4, 10.7, 11.2, 11.6], "optB88-vdW": [-0.42, 0.48, 9.9, 10.5, 11.0], "RPBE": [-0.38, 0.49, 9.8, 10.5, 10.9], "bonds_at_the_saddle": "C–H 1.54 Å", "log10_prefactor": 14.8}, {"step": "CHCHCCHCH* → CHCHCCH* + CH*", "rev-vdW-DF2": [-0.7, 0.56, 7.8, 8.7, 9.4], "r²SCAN+rVV10": [-0.83, 0.51, 8.3, 9.2, 9.8], "optB88-vdW": [-0.64, 0.67, 6.5, 7.7, 8.6], "RPBE": [-0.72, 0.61, 7.2, 8.2, 9.0], "bonds_at_the_saddle": "C–C 1.90 Å", "log10_prefactor": 13.6}, {"step": "Mo(CO)2* → Mo(CO)* + CO*", "rev-vdW-DF2": [0.5, 0.5, 8.6, 9.3, 9.9], "r²SCAN+rVV10": [0.55, 0.55, 8.2, 9.3, 9.9], "optB88-vdW": [0.44, 0.44, 9.0, 9.7, 10.2], "RPBE": [0.39, 0.39, 8.8, 9.6, 10.1], "bonds_at_the_saddle": "Mo–C 3.05 Å", "log10_prefactor": 13.7}, {"step": "CHCHCCH* → C2H2* + CHC*", "rev-vdW-DF2": [-0.95, 0.41, 8.9, 9.6, 10.1], "r²SCAN+rVV10": [-1.09, 0.4, 9.0, 9.7, 10.2], "optB88-vdW": [-0.95, 0.46, 8.4, 9.2, 9.8], "RPBE": [-0.97, 0.46, 8.4, 9.2, 9.8], "bonds_at_the_saddle": "C–C 1.85 Å", "log10_prefactor": 13.2}, {"step": "Mo(CO)* → Mo* + CO*", "rev-vdW-DF2": [0.2, 0.2, 11.1, 11.5, 11.8], "r²SCAN+rVV10": [0.17, 0.2, 10.9, 11.4, 11.7], "optB88-vdW": [0.16, 0.16, 11.9, 12.1, 12.3], "RPBE": [0.12, 0.12, 12.6, 12.9, 13.1], "bonds_at_the_saddle": "Mo–C 2.77 Å", "log10_prefactor": 13.3}, {"step": "H2(g) → H2*", "times": "11/2", "rev-vdW-DF2": [-0.4, 0.0, 5.8, 5.7, 5.7], "r²SCAN+rVV10": [-0.49, 0.0, 5.8, 5.7, 5.7], "optB88-vdW": [-0.35, 0.0, 5.8, 5.7, 5.7], "RPBE": [-0.21, 0.0, 5.8, 5.7, 5.7]}, {"step": "H2* → 2 H*, with no saddle by assumption", "times": "11/2", "note": "Many starts of H2* fell apart as they relaxed on the learned potential PET-MAD, so the simulation lets it split and rejoin with no saddle, beside any path that has one. DFT didn't test that.", "reaction_energy_eV": {"rev-vdW-DF2": -1.01, "r²SCAN+rVV10": -1.13, "optB88-vdW": -0.99, "RPBE": -0.95}}, {"step": "C2* + H* → CHC*", "times": "3/2", "rev-vdW-DF2": [0.15, 1.15, 1.3, 3.4, 4.9], "r²SCAN+rVV10": [0.21, 1.24, 0.4, 2.6, 4.2], "optB88-vdW": [0.14, 1.19, 0.9, 3.0, 4.6], "RPBE": [0.1, 1.15, 1.3, 3.4, 4.9], "bonds_at_the_saddle": "C–H 1.39 Å", "log10_prefactor": 13.5}, {"step": "CHC* + H* → C2H2*", "times": "5/2", "rev-vdW-DF2": [0.03, 1.1, 2.0, 4.1, 5.5], "r²SCAN+rVV10": [0.08, 1.2, 1.0, 3.2, 4.8], "optB88-vdW": [0.01, 1.11, 1.9, 4.0, 5.4], "RPBE": [-0.01, 1.1, 2.0, 4.1, 5.5], "bonds_at_the_saddle": "C–H 1.69 Å", "log10_prefactor": 13.8}, {"step": "CO* → CO(g)", "times": "2", "rev-vdW-DF2": [1.97, 1.97, -4.7, -1.1, 1.4], "r²SCAN+rVV10": [2.17, 2.17, -6.7, -2.8, -0.1], "optB88-vdW": [1.91, 1.91, -4.0, -0.5, 1.8], "RPBE": [1.45, 1.45, 0.9, 3.5, 5.3], "log10_prefactor": 16.2}, {"step": "2 CH* → C2H2*", "times": "1/2", "rev-vdW-DF2": [0.02, 1.09, 0.9, 3.0, 4.4], "r²SCAN+rVV10": [0.13, 1.2, -0.2, 2.1, 3.7], "optB88-vdW": [0.04, 1.1, 0.8, 2.9, 4.4], "RPBE": [0.05, 1.12, 0.7, 2.8, 4.3], "bonds_at_the_saddle": "C–C 2.02 Å", "log10_prefactor": 12.6}, {"step": "C2H2* + H* → CH2CH*", "times": "4", "rev-vdW-DF2": [1.13, 1.17, -0.2, 2.1, 3.7], "r²SCAN+rVV10": [1.24, 1.27, -1.2, 1.3, 3.0], "optB88-vdW": [1.1, 1.16, -0.1, 2.2, 3.8], "RPBE": [1.1, 1.15, 0.1, 2.3, 3.9], "bonds_at_the_saddle": "C–H 1.18 Å", "log10_prefactor": 12.4}, {"step": "CH2CH* + H* → C2H4*", "times": "4", "rev-vdW-DF2": [0.47, 0.91, 3.4, 5.1, 6.3], "r²SCAN+rVV10": [0.52, 0.99, 2.6, 4.4, 5.8], "optB88-vdW": [0.44, 0.92, 3.3, 5.1, 6.3], "RPBE": [0.41, 0.89, 3.6, 5.3, 6.5], "bonds_at_the_saddle": "C–H 1.61 Å", "log10_prefactor": 13.1}, {"step": "C2H4* → C2H4(g)", "times": "4", "rev-vdW-DF2": [1.79, 1.79, -2.3, 1.1, 3.4], "r²SCAN+rVV10": [2.04, 2.04, -4.9, -1.0, 1.6], "optB88-vdW": [1.66, 1.66, -0.9, 2.2, 4.4], "RPBE": [0.95, 0.95, 6.7, 8.5, 9.7], "log10_prefactor": 16.9}, {"step": "Mo* → Mo(s)", "reaction_energy_eV": {"rev-vdW-DF2": -1.12, "r²SCAN+rVV10": -1.18, "optB88-vdW": -1.03, "RPBE": -0.99}}]}]}, "competing_reactions": {"fastest_steps_of_each_reactant_and_ligand": {"Mo(CH2CHCH2)Cp(CO)2*": [{"step": "Mo(CH2CHCH2)Cp(CO)2* → MoCp(CO)2* + CH2CHCH2*", "note": "Its top isn't a converged saddle, but is held where a learned potential's was.", "rev-vdW-DF2": [-1.34, 0.14, 11.3, 11.6, 11.8], "r²SCAN+rVV10": [-1.46, 0.15, 11.2, 11.5, 11.7], "optB88-vdW": [-1.33, 0.1, 11.7, 11.9, 12.1], "RPBE": [-1.49, 0.12, 11.5, 11.7, 11.9], "log10_prefactor": 12.8}, {"step": "Mo(CH2CHCH2)Cp(CO)2* → Mo(CH2CHCH)Cp(CO)2* + H*", "values": "as above"}, {"step": "Mo(CH2CHCH2)Cp(CO)2* → Mo(CH2CHCH2)Cp(CO)* + CO*", "rev-vdW-DF2": [-0.02, 0.38, 8.9, 9.7, 10.2], "r²SCAN+rVV10": [-0.06, 0.42, 8.5, 9.3, 9.9], "optB88-vdW": [-0.1, 0.35, 9.3, 9.9, 10.4], "RPBE": [-0.27, 0.4, 8.7, 9.5, 10.0], "bonds_at_the_saddle": "Mo–C 2.74 Å", "log10_prefactor": 13.0}, {"step": "Mo(CH2CHCH2)Cp(CO)2* → Mo(CH2CHCH2)Cp(CO)2(g)", "rev-vdW-DF2": [5.17, 5.17, -35.8, -26.0, -19.1], "r²SCAN+rVV10": [5.74, 5.74, -41.9, -31.0, -23.4], "optB88-vdW": [4.85, 4.85, -32.4, -23.2, -16.7], "RPBE": [2.33, 2.33, -5.5, -1.0, 2.2], "log10_prefactor": 19.5}], "HI*": [{"step": "HI* → H* + I*", "rev-vdW-DF2": [-2.44, 0.02, 12.4, 12.4, 12.4], "r²SCAN+rVV10": [-2.66, 0.01, 12.4, 12.4, 12.4], "optB88-vdW": [-2.44, 0.03, 12.3, 12.3, 12.3], "RPBE": [-2.37, 0.04, 12.1, 12.1, 12.2], "bonds_at_the_saddle": "I–H 1.74 Å", "log10_prefactor": 12.5}, {"step": "HI* + O* → OH* + I*", "rev-vdW-DF2": [-1.33, 0.1, 11.8, 11.9, 12.1], "r²SCAN+rVV10": [-1.49, 0.1, 11.8, 12.0, 12.1], "optB88-vdW": [-1.32, 0.12, 11.6, 11.8, 11.9], "RPBE": [-1.26, 0.18, 10.9, 11.2, 11.4], "bonds_at_the_saddle": "I–H 1.75 Å, H–O 1.74 Å", "log10_prefactor": 12.8}, {"step": "HI* → HI(g)", "rev-vdW-DF2": [0.91, 0.91, 5.8, 7.4, 8.5], "r²SCAN+rVV10": [1.01, 1.01, 4.8, 6.6, 7.8], "optB88-vdW": [0.89, 0.89, 6.1, 7.6, 8.7], "RPBE": [0.32, 0.32, 12.2, 12.6, 12.9], "log10_prefactor": 15.4}], "H2*": [{"step": "H2* → 2 H*", "rev-vdW-DF2": [-1.01, 0.07, 12.9, 12.9, 13.0], "r²SCAN+rVV10": [-1.13, 0.05, 13.0, 13.1, 13.1], "optB88-vdW": [-0.99, 0.09, 12.7, 12.8, 12.8], "RPBE": [-0.95, 0.07, 12.9, 12.9, 12.9], "bonds_at_the_saddle": "H–H 1.02 Å", "log10_prefactor": 13.5}, {"step": "H2* → H2(g)", "values": "as above"}], "CH2CHCH2*": [{"step": "CH2CHCH2* → CH2CHCH* + H*", "rev-vdW-DF2": [-0.37, 0.53, 9.2, 10.0, 10.6], "r²SCAN+rVV10": [-0.41, 0.58, 8.7, 9.6, 10.3], "optB88-vdW": [-0.37, 0.54, 9.1, 9.9, 10.5], "RPBE": [-0.35, 0.57, 8.9, 9.7, 10.4], "bonds_at_the_saddle": "C–H 1.76 Å", "log10_prefactor": 14.7}], "(Cp)*": [{"step": "(Cp)* → CHCHCHCHCH*", "values": "as above"}, {"step": "(Cp)* → cyclo[CCHCHCHCH]* + H*", "rev-vdW-DF2": [-0.31, 0.75, 6.2, 7.3, 8.2], "r²SCAN+rVV10": [-0.41, 0.75, 6.2, 7.4, 8.2], "optB88-vdW": [-0.29, 0.8, 5.7, 6.9, 7.8], "RPBE": [-0.27, 0.78, 5.9, 7.1, 8.0], "bonds_at_the_saddle": "C–H 1.51 Å", "log10_prefactor": 14.0}], "CO*": [{"step": "CO* → C* + O*", "rev-vdW-DF2": [-1.73, 0.83, 3.9, 5.4, 6.4], "r²SCAN+rVV10": [-1.88, 0.9, 3.1, 4.7, 5.8], "optB88-vdW": [-1.71, 0.82, 4.0, 5.4, 6.4], "RPBE": [-1.4, 1.03, 1.8, 3.6, 4.9], "bonds_at_the_saddle": "C–O 1.88 Å", "log10_prefactor": 12.7}, {"step": "CO* → CO(g)", "values": "as above"}]}, "the_precursor_alone": {"about": "One dose and purge of the precursor on the clean face at 400 °C, in rev-vdW-DF2's simulation.", "gases_given_off_less_taken_up_per_nm2": {"H2(g)": 4.1, "Mo(CH2CHCH2)Cp(CO)2(g)": -1.6}, "left_on_each_nm2": {"C2*": 2.4, "MoCp(CO)2*": 1.5, "C*": 0.51, "O*": 0.16}, "one_of_its_routes": "Mo(CH2CHCH2)Cp(CO)2(g) → MoCp(CO)2* + 5/2 H2(g) + 3/2 C2*", "steps": [{"step": "Mo(CH2CHCH2)Cp(CO)2(g) → Mo(CH2CHCH2)Cp(CO)2*", "values": "as above"}, {"step": "Mo(CH2CHCH2)Cp(CO)2* → MoCp(CO)2* + CH2CHCH2*", "values": "as above"}, {"step": "CH2CHCH2* → CH2CHCH* + H*", "values": "as above"}, {"step": "CH2CHCH* → CHCHCH* + H*", "values": "as above"}, {"step": "CHCHCH* → C2H2* + CH*", "values": "as above"}, {"step": "C2H2* → CHC* + H*", "values": "as above"}, {"step": "CHC* → C2* + H*", "values": "as above"}, {"step": "CH* → C* + H*", "values": "as above"}, {"step": "2 C* → C2*", "times": "1/2", "values": "as above"}, {"step": "2 H* → H2*, with no saddle by assumption", "times": "5/2", "values": "as above"}, {"step": "H2* → H2(g)", "times": "5/2", "values": "as above"}]}, "by_thermodynamics": {"about": "Each reactant's most favourable overall reaction by itself or with the film, whatever its rate, among the calculated solids and this network's gases, by rev-vdW-DF2's free energy at 300 °C.", "Mo(CH2CHCH2)Cp(CO)2": {"reaction": "20 Mo(s) + Mo(CH2CHCH2)Cp(CO)2(g) → 10 Mo2C(s) + MoO2(s) + 5 H2(g)", "electronic energy, and free energy at 200, 300 and 400 °C with each gas at 1 bar, in eV": {"rev-vdW-DF2": [-9.21, -12.23, -12.58, -12.96], "r²SCAN+rVV10": [-8.45, -11.48, -11.83, -12.21], "optB88-vdW": [-8.87, -11.89, -12.24, -12.62], "RPBE": [-5.31, -8.34, -8.69, -9.06]}, "agreement": "The functionals agree on the sign at 300 °C, where they differ by up to 3.89 eV, or 34% of its mean size."}, "HI": {"reaction": "1/2 Mo(s) + HI(g) → 1/2 MoI2(s) + 1/2 H2(g)", "electronic energy, and free energy at 200, 300 and 400 °C with each gas at 1 bar, in eV": {"rev-vdW-DF2": [-0.92, -0.44, -0.35, -0.26], "r²SCAN+rVV10": [-1.01, -0.53, -0.44, -0.35], "optB88-vdW": [-1.03, -0.55, -0.46, -0.37], "RPBE": [-0.55, -0.06, 0.03, 0.12]}, "agreement": "The functionals disagree on the sign at 300 °C, where they differ by up to 0.49 eV, or 153% of its mean size."}, "H2": "none"}, "decomposition_in_the_gas": {"method": "Single points in Gaussian bases in our DFT code, on PBE0-D3(BJ) structures, for the single steps that a search with the learned potential OrbMol-v2 found likeliest. Saddles have transition-state theory's rates, and bonds that break without one a ceiling, from rejoining at every collision. The rates are for 10 Pa of the vapour in 100 Pa of N2, and are forward ones alone, so less is lost where the products rejoin. Surfaces, chains and routes of several steps aren't counted, and can be far faster. Against 5 measured rates of silanes' and aluminium alkyls' eliminations at high pressure, the rates were off by a mean factor of 18.1 in ωB97M-V, 19.8 in PBE0-D3(BJ) and 86.0 in r²SCAN-D4. As free-energy barriers, in ωB97M-V, 8 differences between them of over 0.2 eV (0.68 on average) were 29% off, and 100% had the right sign. So ωB97M-V missed our pass mark (tenfold, with differences under 50% off and 85% right in sign). No transition metal's rate was checked, nor the slowing at low pressure. These rates aren't in the simulation.", "Mo(CH2CHCH2)Cp(CO)2": {"fastest_at_400_°C": "Mo(CH2CHCH2)Cp(CO)2 → Mo(CH2CHCH2)Cp(CO) + CO", "log10 of a ceiling on the calculated channels' forward rate per second at 200, 300 and 400 °C": {"ωB97M-V": [-2.1, 1.5, 4.0], "PBE0-D3(BJ)": [-6.0, -1.7, 1.3], "r²SCAN-D4": [-6.8, -2.4, 0.7], "ωB97M(2)": [-4.1, -0.2, 2.6], "CCSD(T)": [-3.4, 0.4, 3.1]}}, "HI": {"fastest_at_400_°C": "HI → H + I", "log10 of a ceiling on the calculated channels' forward rate per second at 200, 300 and 400 °C": {"ωB97M-V": [-24.1, -18.8, -15.0], "PBE0-D3(BJ)": [-24.3, -18.9, -15.1], "r²SCAN-D4": [-24.6, -19.2, -15.3], "ωB97M(2)": [-24.9, -19.4, -15.6], "CCSD(T)": [-25.1, -19.6, -15.7]}}, "H2": {"fastest_at_400_°C": "H2 → 2 H", "log10 of a ceiling on the calculated channels' forward rate per second at 200, 300 and 400 °C": {"ωB97M-V": [-39.8, -31.6, -25.8], "PBE0-D3(BJ)": [-38.0, -30.1, -24.5], "r²SCAN-D4": [-39.4, -31.3, -25.6], "ωB97M(2)": [-39.8, -31.6, -25.8], "CCSD(T)": [-40.2, -31.9, -26.1]}}}}, "simulated_growth": {"about": "Simulated every 25 °C. Growth is the metal's atoms a nm² in the last cycle, and counts from 0.15. It's unlimited, as in chemical vapour deposition, if it's over 30 or if a dose of the precursor by itself still deposits over a quarter as much after 200 to 1,900 s of it, on the shared steps, which lack any traps or routes that this cycle's add. That deposit may then still be changing, by tenfold or more. What one reactant deposits otherwise is named at about that share, and etching is a net loss of the metal. Such rates assume an endless supply of gas. Self-limited growth needn't be saturated, since the cycle may clear the residues that stop a reactant by itself. A window is where growth is self-limited, the metal's share of the deposit is within 9 at.% of the film's, the precursor doesn't go on depositing with its residues, and no foreign solid is named. One is named only if it's favoured at the end of every dose (in unlimited growth, of the precursor's), among the elements and the incomplete set of compounds, nearly all binary, that were calculated. The face also has to hold over one atom a nm² of each of its foreign elements, even if only in whole ligands, so a solid may be favoured within a window too. Of several, the one that gains most for each of its atoms is named, though another may be more stable. All four functionals put every checked deposition from a halide, a carbonyl or RuO4 too far uphill, by about half of its enthalpy's mean size, so a lack of growth, or etching, may be false even where they agree.", "doubt": "As the precursor lands, a ligand already lets go of much of its hold on the metal, so its binding includes that, and its first barriers aren't those of the whole molecule. Whether a search finds such a form is partly chance, and can make similar precursors' binding differ by over 2 eV. The precursor's carbon has no sink in the model's main runs, so any that stays shuts the face, and limits the growth by assumption. A lack of deposition by the precursor alone, or a window's upper end, is therefore no sign that it's stable. In the other limit, if its carbon can also become graphite with no barrier, which may be too easy, the precursor alone first goes on depositing at 525 °C in rev-vdW-DF2. Only bare C atoms and chains become graphite, so any other fragments can jam the face, and delay that by over 100 K.", "rev-vdW-DF2": {"outcomes": {"50 to 75 °C": "no growth of Mo, with solid C favoured", "100 to 250 °C": "no growth of Mo, with solid MoC favoured", "275 to 300 °C": "no growth of Mo, with solid C favoured", "325 to 400 °C": "no growth of Mo, with solid MoC favoured", "425 to 500 °C": "no growth of Mo, with solid C favoured", "525 to 650 °C": "no growth of Mo, with solid MoC favoured"}, "°C": [100, 150, 200, 250, 300, 350, 400], "Mo in a cycle": [0, 0, 0, 0, 0, 0.0081, 0.011], "Mo from the precursor alone, with no sink for its carbon": [0, 0, 0, 0, 0, 0, 0], "Mo from the precursor alone, if its residues can form solids, and its carbon graphite, with no barrier": [0, 0, 0, 0, 0, 0, 0], "C left in broken ligands by its first dose": [4.9, 4.8, 4.7, 4.7, 4.8, 4.8, 5.2], "at_400_°C_where_the_cycles_give_no_growth": {"left_on_each_nm2": {"I*": 7.1, "C2*": 6.6, "C*": 0.87}, "most_limiting_step": "CH2CH* + H* → C2H4*, in the dose and purge of H2. Its barrier on the bare face is 0.91 eV. Made ten times faster both ways, it raises the growth a few cycles later from 0.011 to 0.082, the most of 23 tried that pile up no residue. Over the last 20 of 200 more cycles the mean growth is 0.082 with that haste, and 0.011 without."}}, "r²SCAN+rVV10": {"outcomes": {"50 to 100 °C": "no growth of Mo, with solid C favoured", "125 to 650 °C": "no growth of Mo, with solid MoC favoured"}, "°C": [100, 150, 200, 250, 300, 350, 400], "Mo in a cycle": [0, 0, 0, 0, 0, 0.018, 0.025], "Mo from the precursor alone, with no sink for its carbon": [0, 0, 0, 0, 0, 0, 0], "Mo from the precursor alone, if its residues can form solids, and its carbon graphite, with no barrier": [0, 0, 0, 0, 0, 0, 0], "C left in broken ligands by its first dose": [4.9, 4.8, 4.7, 4.7, 4.7, 4.8, 4.9], "at_400_°C_where_the_cycles_give_no_growth": {"left_on_each_nm2": {"I*": 7.1, "C2*": 6.5, "C*": 0.69, "O*": 0.29}, "most_limiting_step": "CH2CH* + H* → C2H4*, in the dose and purge of H2. Its barrier on the bare face is 0.99 eV. Made ten times faster both ways, it raises the growth a few cycles later from 0.025 to 0.13, the most of 24 tried that pile up no residue. Over the last 20 of 200 more cycles the mean growth is 0.12 with that haste, and 0.025 without."}}, "optB88-vdW": {"outcomes": {"50 to 100 °C": "no growth of Mo, with solid C favoured", "125 to 175 °C": "no growth of Mo, with solid MoC favoured", "200 to 600 °C": "no growth of Mo, with solid C favoured", "625 to 650 °C": "self-limited growth, with solid MoC favoured"}, "°C": [100, 150, 200, 250, 300, 350, 400], "Mo in a cycle": [0, 0, 0, 0, 0, 0, 0], "Mo from the precursor alone, with no sink for its carbon": [0, 0, 0, 0, 0, 0, 0], "Mo from the precursor alone, if its residues can form solids, and its carbon graphite, with no barrier": [0, 0, 0, 0, 0, 0, 0], "C left in broken ligands by its first dose": [4.9, 4.7, 4.7, 4.7, 4.8, 4.9, 5.4], "at_400_°C_where_the_cycles_give_no_growth": {"left_on_each_nm2": {"I*": 7.1, "C2*": 6.5, "C*": 1.0}, "most_limiting_step": "CH2CH* + H* → C2H4*, in the dose and purge of H2. Its barrier on the bare face is 0.92 eV. Made ten times faster both ways, it raises the growth a few cycles later from 0.0042 to 0.029, the most of 31 tried that pile up no residue. Over the last 20 of 200 more cycles the mean growth is 0.029 with that haste, and 0.0042 without."}}, "RPBE": {"outcomes": {"50 to 450 °C": "no growth of Mo, with solid C favoured", "475 °C": "no growth of Mo, with solid Mo2C favoured", "500 to 650 °C": "self-limited growth, with solid Mo2C favoured"}, "°C": [100, 150, 200, 250, 300, 350, 400], "Mo in a cycle": [0, 0, 0, 0, 0, 0.017, 0.06], "Mo from the precursor alone, with no sink for its carbon": [0, 0, 0, 0, 0, 0, 0], "Mo from the precursor alone, if its residues can form solids, and its carbon graphite, with no barrier": [0, 0, 0, 0, 0, 2.4, 21], "C left in broken ligands by its first dose": [4.5, 4.5, 4.5, 4.5, 4.6, 5.3, 8.5], "at_400_°C_where_the_cycles_give_no_growth": {"left_on_each_nm2": {"I*": 5.3, "C2*": 5.3, "C*": 0.99}, "most_limiting_step": "C2H2* → C2H2(g), in the dose and purge of H2. Its barrier on the bare face is 3.41 eV. Made ten times faster both ways, it raises the growth a few cycles later from 0.06 to 0.15, the most of 35 tried that pile up no residue. Over the last 20 of 200 more cycles the mean growth is 0.15 with that haste, and 0.06 without."}}, "rev-vdW-DF2, if every adsorbate crowds every other": {"50 to 100 °C": "no growth of Mo, with solid MoC favoured", "125 to 150 °C": "no growth of Mo, with solid C favoured", "175 to 250 °C": "no growth of Mo, with solid MoC favoured", "275 to 325 °C": "no growth of Mo, with solid C favoured", "350 to 400 °C": "no growth of Mo, with solid MoC favoured", "425 to 525 °C": "no growth of Mo, with solid C favoured", "550 to 650 °C": "no growth of Mo, with solid MoC favoured"}, "rev-vdW-DF2, if a metal atom can join or leave the film with one halogen, as at a kink": {"50 to 75 °C": "no growth of Mo, with solid C favoured", "100 to 250 °C": "no growth of Mo, with solid MoC favoured", "275 to 300 °C": "no growth of Mo, with solid C favoured", "325 to 400 °C": "no growth of Mo, with solid MoC favoured", "425 to 500 °C": "no growth of Mo, with solid C favoured", "525 to 650 °C": "no growth of Mo, with solid MoC favoured"}}, "one_simulated_cycle": {"about": "Cycle 100 of rev-vdW-DF2's simulation at 400 °C, on each nm². Only the largest amounts are given.", "doses": [{"dose": "Mo(CH2CHCH2)Cp(CO)2", "gases_given_off_less_taken_up": {"H2(g)": 0.027, "Mo(CH2CHCH2)Cp(CO)2(g)": -0.011}, "left_after_its_purge": {"I*": 7.1, "C2*": 6.7, "C*": 0.85}}, {"dose": "HI", "gases_given_off_less_taken_up": {"HI(g)": -56, "H2(g)": 28, "I2(g)": 28, "I(g)": 0.54}, "left_after_its_purge": {"I*": 7.1, "C2*": 6.7, "C*": 0.85}}, {"dose": "H2", "gases_given_off_less_taken_up": {"H2(g)": -0.064, "C2H4(g)": 0.041, "CO(g)": 0.022, "HI(g)": 0.013}, "left_after_its_purge": {"I*": 7.1, "C2*": 6.6, "C*": 0.87}}]}, "simulated_window_up_to_400_°C": {"rev-vdW-DF2": "none", "r²SCAN+rVV10": "none", "optB88-vdW": "none", "RPBE": "none", "agreement": "No functional has one.", "rev-vdW-DF2, if every adsorbate crowds every other": "none", "rev-vdW-DF2, if a metal atom can join or leave the film with one halogen, as at a kink": "none"}}